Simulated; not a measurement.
{"material": "amorphous SiO₂/largely crystalline HfO₂ with an oxide layer of 50% Sm and 50% V", "family": "dipole layers between amorphous silica and largely crystalline hafnia", "design": {"dopant": "Sm", "codopant": "V", "share": 50}, "added_cations_1e14_per_cm2": {"Sm": 3.63, "V": 3.63}, "method": "Learned potentials made this structure. NEP89 quenched the two films, and PET-MAD relaxed them, and then, with every mass set to 25 u, melted the middle of the stack at 5000 K, held it at 3200 K for 4.5 ps, cooled it to 1400 K in 9 ps and then to 100 K, and relaxed it. r²SCAN in our DFT code at 500 eV (PAW, Γ point, dipole correction) then relaxed it for up to 12 steps, towards 0.12 eV/Å. Atoms tagged 0 stayed where the potentials put them, and those tagged 2 moved as one body. The undoped stacks' and crystalline oxides' values were calculated beforehand in our DFT code, with the same PAW files. A threshold shift is the vacuum step of a blank, which is the same stack with a layer of HfO₂, less this stack's. The learned potential is poor for open 4f shells, so it melted Y in place of Sm, and only the DFT relaxation tells the two apart. There Sm is trivalent, with its 4f electrons held in the core, so their levels are left out of the gap.", "check_against_measurements": "This method missed its check: for six elements, differences between mean shifts were 0.32 V off, where 0.25 was allowed and predicting no change gives 0.44. That supports a large change's direction, and not its size. The other quantities are unchecked. No measured shift was compared for Sm. No measured shift was compared for V.", "limits": "There is no silicon channel, gate metal or fixed charge, and the layer was put at the interface by hand. The potentials have no explicit long-range electrostatics. PET-MAD's energies favour large dipoles more than r²SCAN's do, so it probably exaggerates differences between layers. The slab's free faces can set its gap. The melt's height is fixed by an assumed volume for each oxide, which the added thickness mostly repeats.", "note": "This is one small glass. Its step scatters from glass to glass by 0.6 to 1.2 V, depending on the layer, so only the mean of many is a prediction. A state's shares are as our DFT code divides it among the atoms, and another division would give other shares.", "caution": "Some of these results are doubtful; see the notes after them.", "zero_of_the_shifts": "The blank only adds HfO₂ to HfO₂, which should shift nothing, yet its vacuum step lies 0.26 ± 0.05 V from that of the stack with no layer, for an unknown cause. So the zero of these shifts is unsure by about that much, and those from the blank were mostly more negative than the measured ones. This layer's mean shift is negative from the blank and positive from the stack with no layer, so the calculation doesn't show which way it moves a threshold.", "threshold_shift_of_all_cells_V": {"mean": -0.241, "standard_error": 0.066, "cells": 127, "mean_from_the_stack_with_no_layer": 0.026}, "r2SCAN": {"vacuum_step_hafnia_less_silica_eV": 1.376, "slab_gap_eV": 0.272, "highest_filled_state_shares": {"O": 0.95, "Si": 0.0, "Hf": 0.05, "Sm": 0.0, "V": 0.0}, "lowest_empty_state_shares": {"O": 0.25, "Si": 0.01, "Hf": 0.0, "Sm": 0.02, "V": 0.72}, "threshold_shift_V": -2.745, "largest_force_left_eV_per_angstrom": 0.108, "dopants": {"Sm": {"effective_coordination_number": 5.04, "oxygen_bond_angstrom": 2.323, "share_of_its_oxygens_on_Si": 0.37, "share_of_its_oxygens_on_Hf": 0.37}, "V": {"effective_coordination_number": 4.11, "oxygen_bond_angstrom": 1.729, "share_of_its_oxygens_on_Si": 0.24, "share_of_its_oxygens_on_Hf": 0.41}}, "Si_O_Si_bridges": 41, "oxygens_on_one_Si": 14, "O_O_bonds": 0}, "structure_from_the_learned_potentials": {"cell_angstrom": [10.5, 10.5, 30.0], "elements": "O O Si O O O O Si Si O O Si O O O Si O O Si Si Si O O Si O O O Si O O Si Si O O O O O Si Si O O O Si Si O O Si O O Si O O O O O O O O O Si O Si Si O O O O Si Si O O Si Hf O O O Hf Hf O O O Hf O Hf O Hf Hf O O Hf Hf O O O O Hf O O O O Hf Hf O Hf Hf O O O O O O O O O Hf Hf Hf Hf O O O O O Hf O O Hf O O O O Hf O O O Hf Hf O O O Hf O O O O Sm V O V O O O O Sm O O O O O O Sm V O O O V Sm O", "tags": "100010111010110001101101111100110011101101010001000101011110010100001000112212121111212222222122211212122112112211121222122111111112122211221221111111111111111111111111", "positions_angstrom": [[10.332, 2.853, 10.13], [0.514, 7.755, 8.183], [7.578, 5.099, 6.221], [5.448, 2.96, 7.575], [9.902, 0.898, 13.908], [6.96, 9.418, 6.004], [7.13, 10.186, 12.83], [9.747, 4.222, 10.781], [3.475, 0.067, 9.529], [1.35, 4.02, 5.637], [0.266, 10.086, 19.362], [0.034, 3.964, 6.621], [0.438, 0.311, 11.028], [2.272, 2.176, 13.119], [3.249, 5.728, 5.867], [6.077, 6.374, 8.475], [7.47, 6.648, 5.647], [9.997, 5.681, 10.039], [9.872, 1.286, 10.304], [3.808, 7.034, 6.631], [7.275, 4.264, 12.307], [8.115, 5.15, 13.326], [5.039, 7.69, 5.802], [6.961, 0.146, 17.165], [1.167, 6.563, 12.273], [8.113, 4.122, 10.916], [6.06, 1.011, 10.847], [5.405, 6.5, 11.512], [6.71, 7.757, 7.908], [0.316, 5.029, 7.813], [6.227, 10.27, 9.759], [1.756, 10.098, 11.657], [4.504, 6.445, 8.005], [2.979, 3.756, 7.708], [7.879, 0.262, 18.466], [3.0, 0.46, 11.037], [8.77, 8.001, 12.345], [4.164, 3.02, 8.532], [0.904, 6.018, 15.722], [8.62, 1.286, 11.331], [4.05, 3.232, 5.384], [1.942, 6.32, 9.707], [5.555, 2.891, 5.969], [7.179, 1.19, 12.015], [9.461, 0.794, 8.815], [3.743, 1.508, 8.941], [9.966, 0.881, 7.286], [7.341, 9.262, 10.387], [0.534, 10.145, 6.973], [2.902, 4.169, 6.117], [2.411, 9.718, 8.712], [6.127, 6.433, 10.074], [6.595, 4.036, 5.457], [5.808, 5.006, 12.128], [0.008, 2.388, 7.009], [4.775, 9.591, 9.655], [6.127, 7.816, 12.284], [3.815, 6.741, 11.508], [1.953, 8.615, 11.067], [0.559, 6.25, 8.824], [9.084, 4.483, 6.055], [7.44, 8.765, 11.924], [1.488, 8.949, 7.627], [4.351, 3.662, 10.01], [8.576, 0.774, 6.475], [6.12, 1.372, 5.794], [6.996, 5.216, 7.756], [7.029, 0.372, 6.73], [2.226, 7.018, 11.163], [2.605, 8.134, 6.741], [6.599, 0.377, 8.354], [6.583, 7.89, 6.284], [1.424, 5.785, 19.433], [0.346, 7.56, 19.483], [6.469, 5.546, 24.608], [1.55, 0.298, 22.802], [3.97, 2.355, 19.596], [2.661, 9.045, 23.084], [2.726, 5.797, 20.992], [9.327, 3.796, 22.603], [5.666, 8.255, 19.423], [9.162, 7.131, 20.541], [8.132, 2.125, 21.0], [6.476, 3.986, 20.289], [4.027, 2.048, 24.572], [9.796, 6.344, 12.928], [0.075, 0.294, 24.189], [4.08, 0.298, 22.608], [9.276, 2.047, 24.563], [2.664, 2.047, 23.092], [7.911, 5.545, 23.08], [9.274, 5.55, 24.559], [6.471, 9.041, 24.608], [2.829, 8.905, 20.884], [1.218, 2.046, 24.616], [5.326, 0.292, 24.193], [4.078, 3.795, 22.608], [2.393, 9.338, 17.876], [10.062, 2.103, 16.093], [6.797, 3.793, 22.801], [0.581, 8.7, 17.84], [5.324, 7.292, 24.186], [0.01, 5.544, 20.904], [5.325, 3.794, 24.194], [7.913, 2.045, 23.085], [3.202, 6.783, 18.715], [4.128, 0.353, 19.192], [1.548, 3.796, 22.802], [2.501, 1.817, 20.888], [2.572, 1.488, 15.609], [9.325, 7.294, 22.597], [6.797, 0.294, 22.798], [2.701, 4.121, 18.686], [5.428, 2.404, 20.817], [3.585, 0.296, 17.131], [0.072, 3.795, 24.191], [9.0, 0.481, 20.192], [2.661, 5.547, 23.086], [1.217, 5.548, 24.61], [9.329, 0.299, 22.601], [5.282, 5.63, 19.982], [4.075, 7.293, 22.602], [6.47, 2.042, 24.612], [2.197, 0.056, 19.965], [7.974, 3.836, 19.079], [10.173, 6.534, 14.79], [9.484, 3.78, 20.335], [10.295, 2.06, 19.609], [4.091, 4.829, 16.075], [4.932, 6.944, 14.469], [4.56, 1.131, 13.454], [0.072, 7.295, 24.183], [2.329, 1.475, 18.195], [1.544, 7.296, 22.791], [4.028, 9.043, 24.558], [7.911, 9.044, 23.078], [4.373, 5.195, 18.083], [8.461, 9.063, 20.896], [6.795, 7.295, 22.791], [1.219, 9.042, 24.608], [4.082, 7.245, 20.501], [9.276, 9.046, 24.553], [4.026, 5.548, 24.563], [5.531, 0.83, 16.986], [5.92, 6.465, 17.368], [0.504, 2.959, 14.069], [6.625, 7.752, 18.152], [0.031, 4.555, 18.679], [9.516, 0.615, 15.504], [3.545, 4.599, 13.431], [7.925, 5.506, 20.997], [10.345, 4.282, 12.314], [6.818, 2.665, 12.69], [0.869, 2.934, 17.716], [0.847, 6.758, 17.144], [0.922, 4.389, 15.706], [6.609, 9.021, 16.784], [8.186, 7.358, 18.668], [3.831, 9.83, 15.245], [10.268, 9.767, 16.275], [5.607, 8.969, 14.663], [3.032, 0.807, 14.086], [2.27, 6.561, 14.984], [1.954, 10.091, 13.26], [5.304, 3.513, 18.519], [3.758, 5.714, 14.688], [4.13, 2.98, 12.041], [7.763, 0.48, 15.738]]}, "structure_after_r2SCAN": {"cell_angstrom": [10.5, 10.5, 30.0], "elements": "O O Si O O O O Si Si O O Si O O O Si O O Si Si Si O O Si O O O Si O O Si Si O O O O O Si Si O O O Si Si O O Si O O Si O O O O O O O O O Si O Si Si O O O O Si Si O O Si Hf O O O Hf Hf O O O Hf O Hf O Hf Hf O O Hf Hf O O O O Hf O O O O Hf Hf O Hf Hf O O O O O O O O O Hf Hf Hf Hf O O O O O Hf O O Hf O O O O Hf O O O Hf Hf O O O Hf O O O O Sm V O V O O O O Sm O O O O O O Sm V O O O V Sm O", "tags": "100010111010110001101101111100110011101101010001000101011110010100001000112212121111212222222122211212122112112211121222122111111112122211221221111111111111111111111111", "positions_angstrom": [[10.314, 2.907, 10.1], [0.514, 7.755, 8.183], [7.578, 5.099, 6.221], [5.448, 2.96, 7.575], [9.651, 1.245, 13.88], [6.96, 9.418, 6.004], [7.135, 10.248, 12.813], [9.729, 4.268, 10.781], [3.469, 0.069, 9.539], [1.35, 4.02, 5.637], [-0.194, 10.685, 19.316], [0.034, 3.964, 6.621], [0.422, 0.356, 10.988], [2.282, 2.199, 12.996], [3.249, 5.728, 5.867], [6.077, 6.374, 8.475], [7.47, 6.648, 5.647], [9.97, 5.718, 10.004], [9.862, 1.342, 10.288], [3.808, 7.034, 6.631], [7.278, 4.32, 12.308], [8.118, 5.217, 13.308], [5.039, 7.69, 5.802], [6.613, 0.745, 17.183], [1.178, 6.559, 12.279], [8.092, 4.165, 10.904], [6.046, 1.053, 10.85], [5.4, 6.547, 11.501], [6.71, 7.757, 7.908], [0.316, 5.029, 7.813], [6.217, 10.309, 9.773], [1.705, 10.111, 11.637], [4.504, 6.445, 8.005], [2.979, 3.756, 7.708], [7.504, 0.956, 18.484], [2.992, 0.415, 11.044], [8.778, 8.065, 12.248], [4.164, 3.02, 8.532], [0.696, 6.438, 15.762], [8.589, 1.351, 11.268], [4.05, 3.232, 5.384], [1.938, 6.319, 9.702], [5.555, 2.891, 5.969], [7.185, 1.242, 12.005], [9.461, 0.794, 8.815], [3.743, 1.508, 8.941], [9.966, 0.881, 7.286], [7.341, 9.317, 10.376], [0.534, 10.145, 6.973], [2.902, 4.169, 6.117], [2.411, 9.718, 8.712], [6.126, 6.414, 10.064], [6.595, 4.036, 5.457], [5.802, 5.066, 12.154], [0.008, 2.388, 7.009], [4.776, 9.609, 9.652], [6.134, 7.849, 12.218], [3.81, 6.784, 11.464], [1.88, 8.621, 11.052], [0.559, 6.25, 8.824], [9.084, 4.483, 6.055], [7.425, 8.816, 11.914], [1.488, 8.949, 7.627], [4.366, 3.684, 9.987], [8.576, 0.774, 6.475], [6.12, 1.372, 5.794], [6.996, 5.216, 7.756], [7.029, 0.372, 6.73], [2.211, 7.032, 11.163], [2.605, 8.134, 6.741], [6.599, 0.377, 8.354], [6.583, 7.89, 6.284], [1.081, 6.357, 19.543], [-0.006, 8.124, 19.536], [6.042, 6.156, 24.677], [1.123, 0.908, 22.871], [3.584, 2.899, 19.644], [2.234, 9.655, 23.153], [2.362, 6.408, 21.074], [8.9, 4.406, 22.673], [5.343, 8.827, 19.512], [8.805, 7.717, 20.63], [7.673, 2.742, 21.061], [6.098, 4.511, 20.362], [3.599, 2.658, 24.642], [9.764, 6.435, 12.888], [-0.353, 0.905, 24.258], [3.653, 0.909, 22.677], [8.848, 2.658, 24.633], [2.237, 2.658, 23.162], [7.484, 6.155, 23.149], [8.846, 6.161, 24.629], [6.043, 9.651, 24.678], [2.41, 9.491, 20.929], [0.79, 2.656, 24.685], [4.898, 0.902, 24.262], [3.65, 4.405, 22.678], [1.925, 9.905, 17.946], [9.844, 2.393, 16.106], [6.369, 4.403, 22.87], [0.132, 9.203, 17.883], [4.897, 7.903, 24.256], [-0.346, 6.162, 21.031], [4.898, 4.404, 24.263], [7.485, 2.655, 23.155], [2.851, 7.379, 18.794], [3.73, 0.872, 19.221], [1.12, 4.406, 22.872], [2.092, 2.35, 20.882], [2.238, 1.76, 15.458], [8.897, 7.905, 22.666], [6.37, 0.904, 22.868], [2.328, 4.721, 18.766], [4.996, 2.957, 20.896], [3.209, 0.775, 17.214], [-0.355, 4.406, 24.261], [8.573, 1.082, 20.299], [2.234, 6.158, 23.156], [0.789, 6.158, 24.679], [8.901, 0.91, 22.67], [4.903, 6.2, 20.061], [3.648, 7.903, 22.672], [6.042, 2.652, 24.682], [1.765, 0.587, 19.982], [7.614, 4.405, 19.159], [10.024, 6.872, 14.708], [9.092, 4.412, 20.476], [9.923, 2.644, 19.842], [3.939, 5.298, 16.162], [4.718, 7.311, 14.409], [4.501, 0.981, 13.54], [-0.355, 7.905, 24.253], [2.051, 2.095, 18.108], [1.116, 7.906, 22.861], [3.6, 9.654, 24.628], [7.484, 9.654, 23.148], [4.024, 5.776, 18.196], [8.072, 9.664, 20.935], [6.368, 7.905, 22.86], [0.791, 9.652, 24.678], [3.716, 7.843, 20.592], [8.849, 9.656, 24.623], [3.598, 6.158, 24.633], [5.148, 1.344, 16.939], [5.574, 7.059, 17.445], [0.638, 3.157, 14.222], [6.308, 8.322, 18.248], [-0.374, 5.187, 18.818], [9.158, 0.997, 15.458], [3.448, 4.774, 13.547], [7.548, 6.11, 21.043], [10.325, 4.371, 12.288], [6.799, 2.718, 12.679], [0.354, 3.444, 17.872], [0.54, 7.297, 17.107], [0.694, 4.809, 15.826], [6.328, 9.593, 16.892], [7.903, 7.973, 18.699], [3.446, 10.086, 15.404], [9.765, 10.089, 16.212], [5.4, 9.436, 14.738], [2.871, 0.833, 14.1], [2.095, 6.874, 15.005], [1.812, 10.132, 13.246], [4.942, 4.08, 18.607], [3.601, 6.042, 14.713], [4.182, 3.085, 12.135], [7.396, 1.023, 15.714]]}, "notes_on_the_results": {"known_limit": "Where our DFT code holds a lanthanide's 4f shell in the core, it uses pslibrary's PAW files with an added f projector. That projector was set by agreement with VASP, so a repeat in VASP isn't wholly independent. "}, "run_times": ["melt and quench of 2 cells with the learned potential PET-MAD, 64 runs (168 atoms): 2,203 to 5,305 s each on 4 vCPUs (AMD EPYC, Intel Xeon).", "r²SCAN relaxation in our DFT code, 128 runs (168 atoms): 153 to 782 s each on 16 vCPUs (AMD EPYC, Intel Xeon).", "HSE06 single point in our DFT code, 4 runs (168 atoms): 536 to 917 s each on 16 vCPUs (AMD EPYC)."]}